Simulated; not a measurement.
{"formula": "Sr2TaN3", "space_group": "Cmc2_1", "property": "point defect", "of": {"defect": "interstitial H"}, "method": {"name": "r²SCAN supercell at one k-point, searched from several starting structures in PBEsol, corrected for its size, and set against HSE06's band edges", "program": "VASP 6.6.1, with our DFT code for the band edges and the permittivity, and pydefect 0.10.1 for the correction", "known_error": "Hydrogen's levels were 0.07 eV from measured ones on average in eight semiconductors, though in wide gaps it came out deep where a shallow state is also seen; formation energies were 0.5 eV off for Schottky and Frenkel pairs, nearly all in halides, and a like calculation of neutral oxygen vacancies was 0.8 eV off."}, "notes": ["Charges from +1 to −1 were calculated, in a supercell of 72 atoms whose images lie 11.2 Å apart. There, at one mean-value k-point, away from Γ, VASP relaxed twelve defect structures with PBEsol, and then, with r²SCAN, the best at each charge that the defect held. A relaxation stops, often at its first step in the second functional, once it is predicted to gain under 4 meV more in the first or 8 meV in the second, and that gain is counted. One that runs out of steps may have up to 50 meV left. The size correction (after Kumagai and Oba) uses a static permittivity of 9.3 to 12.9 by axis.", "Only its likeliest places were calculated, so a lower one may have been missed. Only the nearest neighbours are listed, so longer bonds may be left out. HSE06 often makes so wide a gap too narrow, by a few tenths of an eV or, in the widest, by over 2 eV, so levels may lie further from one edge or both than is given, and one just inside the true gap may be missed. The edges' error also passes into the formation energies of charged states, and of those with a shallow or localised carrier.", "The remaining notes are on the crystal's structure and ground state.", "The gap in r²SCAN is typically 20 to 30% too narrow, by our tests."], "values": {"host_band_gap_eV": 3.29, "stable_charges": [1, -1], "transition_levels": [{"charges": "+1/-1", "above_valence_band_eV": 2.24, "below_conduction_band_eV": 1.04}], "formation_energy_with_fermi_level_at_valence_band_top_eV": {"+1": -0.97, "-1": 3.52}, "formation_energy_with_fermi_level_in_mid_gap_eV": 0.67, "growth_for_these_energies": {"favours_the_defect": "most", "chemical_potentials_from_elements_at_0_K_eV": {"H": -0.71}, "in_equilibrium_with": ["H₂ gas at 1000 K and 1 bar"]}}, "structure": {"cell": {"a": 11.783, "b": 6.869, "c": 5.579}, "sites": [["Sr", "8b", 0.1612, 0.1703, 0], ["Ta", "4a", 0, 0.345, 0.4732], ["N", "4a", 0, 0.3933, 0.1271], ["N", "8b", 0.1366, 0.198, 0.5318]], "relaxed_in": "r²SCAN", "starting_structure": "a guess, made by putting other elements into another crystal's structure, and relaxing or resizing it with learned potentials"}, "ground_state": {"method": "r²SCAN", "program": "our DFT code", "energy_above_hull_meV_per_atom": 0, "magnetic_order": "none"}, "notes_on_the_results": {"notes": ["Aligned by the mean electrostatic potential, HSE06's valence-band top lies 0.49 eV below r²SCAN's, and its conduction-band bottom 0.10 eV above r²SCAN's, whose gap is 2.69 eV with the supercell's settings. These values leave out spin–orbit coupling, which hardly changes the ground state's gap. Unless it is said below, a deep level stays put while those edges move, so its depth changes by that edge's shift.", "The level (+1/−1) takes more than one electron at once (negative U), and there the charge 0 lies 0.49 eV higher with its electron self-trapped (and its self-interaction taken out).", "At a charge of +1, it has 1 N at 1.03 Å. At a charge of −1, it has 4 Sr at 2.30 to 2.76 Å, 3 N at 2.70 to 2.81 Å and 1 Ta at 2.79 Å.", "The following capture's numbers are only for information, and aren't settled, since one of its two states is never stable. At a charge of 0 the defect can capture a hole from the valence-band top, which frees 2.74 eV. The atoms then move, by 4.5 amu^½ Å in mass-weighted distance, and give 0.59 eV to phonons, so the emission peaks at 2.15 eV. Of that relaxation, 0.18 eV is the correction for the cell's size, mostly for the ions' polarisation beyond it. The motion and its forces are only those within the cell. By the forces that set off that motion, the phonons' mean energy is 123 meV, and so the Huang–Rhys factor is 4.8. That makes the band 0.63 eV wide at half its height in the cold, and 0.64 eV at 300 K. The two states' parabolas cross 2.0 eV up, which is the classical barrier to capture without light. Any error in HSE06's gap passes into these energies. This capture is at the level (+1/0), 2.74 eV above the valence-band top and 0.55 eV below the conduction-band bottom. That isn't among the levels above, since the state at a charge of 0 misses being stable by 0.49 eV where it comes nearest. In that state the electron traps itself. 43% of its orbital is on one Ta. The Ta's 4 bonds to N, of 1.89 to 2.06 Å, change by between −0.01 and +0.05 Å.", "With the Fermi level at the valence-band top, the formation energy is 1.77 eV at a charge of 0. By these runs that charge is never stable.", "H₂ is taken as no richer than at 1000 K and 1 bar, and all else is at 0 K. With the Fermi level less than 0.97 eV above the valence-band top its energy is below zero, so it would form until it had pushed the Fermi level back."]}, "run_times": {"this_property": ["Our DFT code, r²SCAN single point (12 atoms, 48 k-points): 14 s on 4 vCPUs (Intel Xeon).", "Our DFT code, HSE06 single point (12 atoms, 48 k-points): 53 s on 16 vCPUs (Intel Xeon).", "Our DFT code, r²SCAN single point with band energies (12 atoms, 90 k-points, bands at 4 k-points): 20 s on 4 vCPUs (Intel Xeon).", "Our DFT code, r²SCAN DFPT Γ-point phonons, permittivity and Born charges with their ground state (12 atoms, 72 k-points, further k-points of its own for the field's response): 28 s on 16 vCPUs (AMD EPYC).", "pydefect, finite-size charge corrections, 20 runs: 2 to 5 s each on 4 vCPUs (AMD EPYC), summing to 61 s.", "Its runs, timed or not, include those on the perfect crystal, and any on an element, but not those behind its hull of competing phases."]}}